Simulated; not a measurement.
{"formula": "Ag3Au", "space_group": "Pmmn", "property": "orbital make-up of the electronic states", "method": {"name": "r²SCAN, with Löwdin's projections of the states", "program": "our DFT code", "known_error": "In our tests on 61 crystals, our DFT code and VASP agreed within 0.05 eV on a centre and 1 point on a share nine times in ten, but another choice of orbitals often changes a share by 10 to 60% of itself, and typically moves a centre by 0.1 eV, or by 0.3 for an early metal's d and 0.7 for a metal's p."}, "notes": ["Our DFT code projects the states on free atoms' orbitals, made orthogonal by Löwdin's method, and our own script averages over energy, so counts and shares are approximate.", "A shell's centre is the mean energy of the middle 80% of its filled states, over all its element's atoms, and its marks are the means around their 10% and 90% points. Its count includes its share of the bonds, so a formally empty shell has one too.", "Energies are from the Fermi level, and states are counted down to −12 eV. A shell may have gaps between its marks, so its centre is a mean and needn't be a level. Weight in a distant band can pull a mark far out, and the centre too.", "Densities of states are of both spins, and are converged to about 5%, except beside narrow peaks and in dips. Those at the Fermi level are averaged over about 0.1 eV, so beside a steep edge they take in its tail.", "These states are calculated without spin–orbit coupling, which would split Au 5d."], "caution": "Some of these results are doubtful; see the notes after them.", "structure": {"origin_choice": 2, "cell": {"a": 4.774, "b": 5.811, "c": 5.013}, "sites": [["Ag", "2a", 0.25, 0.25, 0.1653], ["Ag", "4e", 0.25, 0.5003, 0.6681], ["Au", "2b", 0.25, 0.75, 0.1717]], "relaxed_in": "r²SCAN", "starting_structure": "a calculated one from the Open Quantum Materials Database"}, "values": {"filled_shells": {"Ag 4d": {"electrons_per_atom": 9.9, "centre_eV": -4.68, "lower_mark_eV": -6.2, "upper_mark_eV": -3.1}, "Au 5d": {"electrons_per_atom": 9.8, "centre_eV": -4.31, "lower_mark_eV": -6.1, "upper_mark_eV": -2.9}}, "states_at_the_fermi_level_per_eV_per_atom": 0.26, "mean_states_per_eV_per_atom_in_ranges_from_the_fermi_level": {"−1.5 to 0 eV": 0.23, "−0.3 to 0 eV": 0.25, "0 to 0.3 eV": 0.27, "0 to 1.5 eV": 0.26}, "shares_at_the_fermi_level_percent": {"Ag 4d": 12, "Au 5d": 6, "the rest": 83}, "states_at_the_fermi_level_per_eV_per_atom_of_its_element": {"Ag 4d": 0.041, "Au 5d": 0.061}}, "ground_state": {"method": "r²SCAN", "program": "our DFT code", "energy_above_hull_meV_per_atom": 8, "magnetic_order": "none"}, "notes_on_the_results": {"notes": ["Within 1.5 eV of the Fermi level the density of states, per eV and atom and averaged over about 0.1 eV, is highest (0.27) at +0.20 eV. Within 1.5 eV of the Fermi level it is lowest (0.22) at −1.35 eV.", "The rest of the states lies in shells that aren't named, such as most elements' outer s, or in no orbital, as between the atoms. At the Fermi level it is so large that the named shells are a poor description. Most metals' empty p shells aren't projected on, so their neighbours' counts and shares take in part of that weight.", "The remaining notes are on the crystal's structure and ground state.", "The crystal lies 8 meV per atom above another structure of this formula, one from the Materials Project in space group Pm-3m."]}, "run_times": {"this_property": ["Our DFT code, r²SCAN single point with density of states (8 atoms, 336 k-points, 2,184-point k-mesh for the density of states): 16 s on 16 vCPUs (AMD EPYC)."]}}